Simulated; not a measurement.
{"formula": "HfCoSb", "space_group": "F-43m", "property": "the elastic constants, and the bulk, shear and Young's moduli", "method": {"name": "small strains, starting from the crystal as relaxed in BLYP", "program": "our DFT code", "run_in": "BLYP", "as_run": ["Our DFT code strained the relaxed crystal, in BLYP."], "in_general": "The cell is strained slightly along each independent direction, its atoms are relaxed, and the elastic constants are read from the stresses, in the ground state's own method and magnetic order. The moduli are Hill's means for a dense polycrystal at 0 K. They say how a perfect crystal gives at first, and nothing of when it yields or breaks. Our DFT code, VASP or ABINIT gives the forces and stresses, and our own scripts fit the constants to them. Outside our DFT code they also relax the atoms, and they correct VASP's stress for its cutoff."}, "notes": ["Our DFT code strained the relaxed crystal, in BLYP."], "structure": {"cell": {"a": 6.161}, "sites": [["Hf", "4a", 0, 0, 0], ["Co", "4c", 0.25, 0.25, 0.25], ["Sb", "4b", 0.5, 0.5, 0.5]], "relaxed_in": "BLYP", "starting_structure": "a calculated one from the Open Quantum Materials Database"}, "values": {"bulk_modulus_in_GPa": 123, "shear_modulus_in_GPa": 70, "Young's_modulus_in_GPa": 177}, "notes_on_the_results": {"notes": ["Elastic constants in GPa (atoms relaxed under strains of about 1%): C₁₁ = 234, C₁₂ = 68.3, C₄₄ = 63.0.", "A polycrystal, by Hill's mean: bulk modulus 123 GPa, shear modulus 70.3 GPa, Young's modulus 177 GPa, Poisson's ratio 0.26."]}, "run_times": {"this_calculation": ["Our DFT code, BLYP relaxation in a fixed cell for the elastic constants, 2 runs (3 atoms, 7×7×7 k-mesh, 3 steps): 6 s each on 4 vCPUs (AMD EPYC)."]}}